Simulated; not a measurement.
{"formula": "MgBeSi2P4", "space_group": "I-4", "property": "surface energy and band edges", "of": {"face": "(1 0 1)", "terminations": ["P, with Be at 0.54 Å beneath it as cut", "Mg, with P at 0.62 Å and Si at 1.19 Å beneath it as cut"]}, "method": {"name": "r²SCAN on a slab, with HSE06 for the band edges that are marked so", "program": "dft", "known_error": "In our tests on ten faces, ionisation energies were on average 0.4 eV off in HSE06 and 0.8 in r²SCAN, and up to 1.1 and 1.7 too low (MgO), and seven faces' affinities 0.3 and 0.4 eV off on average, and up to 0.9 and 1.2; the surface energy is untested."}, "notes": ["The band edges given are the crystal's own.", "Broken Si–P bonds may be left dangling, and a face that rebonds can have a far lower energy and other band edges.", "The surface stress is rough: in our test on one face of a metal, it went from 0.8 to 1.9 N/m with the mesh and the thickness.", "The cut breaks 6.4 Mg–P (2.47 Å), 3.2 Be–P (2.23 Å) and 3.2 Si–P (2.27 Å) bonds per nm², for the two new faces together.", "The slab's two sides differ, so its energy and stress are their means, and any pair of numbers is in the order of the terminations.", "The slab is bare and stoichiometric. A learned potential (PET-OMat) chose its cut and starting positions, from which r²SCAN relaxed it, with its middle held. A reconstruction may have been missed.", "The remaining notes are on the crystal's structure and ground state.", "The gap in r²SCAN is typically 20 to 30% too narrow, by our tests."], "caution": "Some of these results are doubtful; see the notes after them.", "structure": {"cell": {"a": 5.368, "c": 10.417}, "sites": [["Mg", "2a", 0, 0, 0], ["Be", "2c", 0, 0.5, 0.25], ["Si", "2b", 0, 0, 0.5], ["Si", "2d", 0, 0.5, 0.75], ["P", "8g", 0.2288, 0.2354, 0.3657]], "relaxed_in": "r²SCAN", "starting_structure": "a calculated one from the Open Quantum Materials Database", "slab": {"atoms": 80, "thickness_A": 23.9, "surface_cell": {"a": 6.45, "b": 9.96, "gamma": 78.6}}}, "values": {"mean_surface_energy_J_per_m2": 1.16, "ionisation_energy_eV": [6.12, 4.85], "electron_affinity_eV": [4.54, 3.27], "ionisation_energy_hse06_eV": [6.34, 5.15], "electron_affinity_hse06_eV": [4.36, 3.17], "work_function_eV": [5.64, 4.37], "mean_tensile_surface_stress_averaged_over_directions_N_per_m": 1.4, "outer_atoms_move_out_from_slab_middle_A": [{"P": {"least": -0.43, "greatest": 0.08}}, {"Mg": -0.54}]}, "ground_state": {"method": "r²SCAN", "program": "dft", "energy_above_hull_meV_per_atom": 54, "magnetic_order": "none"}, "notes_on_the_results": {"notes": ["Relaxing forms new P–P bonds of 2.26 Å, and doubles the face's cell.", "It moves Mg atoms by up to 1.1 Å, so the values are of a face that has rearranged, and may no longer end as it was cut.", "The slab has no gap, because its faces have states of their own or charge passes between them. Moments or a larger reconstruction could open a gap and lower the energy.", "HSE06 was run on a mesh that is coarse for a slab with no gap, so its band edges are less sure.", "Another cut of this face gives 1.22 J/m², as the mean of its two sides."]}, "run_times": {"this_property": ["The learned potential PET-OMat, first guess at the structure, which DFT may not use (8 atoms): 8 s on 4 vCPUs (AMD EPYC).", "The learned potential PET-OMat, screening and relaxations of candidate slabs, 3 runs (at most 128 atoms): from 58 s (1 face) to 4.2 min (14 faces) on 16 vCPUs (Intel Xeon), summing to 6.3 min.", "r²SCAN relaxation in a fixed cell, 2 runs (cell with vacuum): 20 s (24 atoms, 9 k-points, 5 steps) and 41 s (32 atoms, 6 k-points, 6 steps) on 4 vCPUs (Intel Xeon 6975P-C).", "r²SCAN single point, 4 runs: from 6 s (8 atoms, 112 k-points) to 32 s (32 atoms, 8 k-points, cell with vacuum) on 4 vCPUs (Intel Xeon), summing to 75 s.", "r²SCAN relaxation in a fixed cell, 8 runs (cell with vacuum): from 22 s (48 atoms, 6 k-points, 5 steps) to 3.0 min (80 atoms, 24 k-points, 6 steps) on 16 vCPUs (AMD EPYC), summing to 9.7 min.", "r²SCAN single point, 19 runs: from 8 s (16 atoms, 72 k-points) to 3.3 min (80 atoms, 54 k-points, cell with vacuum) on 16 vCPUs (AMD EPYC), summing to 21 min.", "r²SCAN single point, 2 runs (cell with vacuum): 12 s (24 atoms, 4 k-points) and 23 s (32 atoms, 6 k-points) on 4 vCPUs (AMD EPYC).", "r²SCAN single point with band energies, 2 runs (cell with vacuum): 42 s (48 atoms, 8 k-points, bands at 18 k-points) and 45 s (40 atoms, 16 k-points, bands at 20 k-points) on 16 vCPUs (AMD EPYC).", "r²SCAN single point with band energies, 2 runs (8 atoms, bands at 1 k-point): 5 s (75 k-points) and 6 s (4×4×4 k-mesh) on 4 vCPUs (AMD EPYC).", "HSE06 single point with band energies (8 atoms, 75 k-points, bands at 4 k-points): 11 s on 16 vCPUs (AMD EPYC).", "HSE06 single point, 4 runs (cell with vacuum): from 9 s (24 atoms, 4 k-points) to 2.9 min (48 atoms, 12 k-points) on 16 vCPUs (AMD EPYC), summing to 6.1 min.", "Together these used 12 vCPU-hours.", "These runs were for 4 cuts of its faces together."]}}